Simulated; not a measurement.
{"material": "amorphous SiO₂/largely crystalline HfO₂ with an oxide layer of 50% Cs and 50% Nb", "family": "dipole layers between amorphous silica and largely crystalline hafnia", "design": {"dopant": "Cs", "codopant": "Nb", "share": 50}, "added_cations_1e14_per_cm2": {"Cs": 3.63, "Nb": 3.63}, "method": "Learned potentials made this structure. NEP89 quenched the two films, and PET-MAD relaxed them, and then, with every mass set to 25 u, melted the middle of the stack at 5000 K, held it at 3200 K for 4.5 ps, cooled it to 1400 K in 9 ps and then to 100 K, and relaxed it. r²SCAN at 500 eV (PAW, Γ point, dipole correction) then relaxed it for up to 12 steps, towards 0.12 eV/Å. Atoms tagged 0 stayed where the potentials put them, and those tagged 2 moved as one body. The undoped stacks' and crystalline oxides' values were calculated beforehand in the DFT code, with the same PAW files. A threshold shift is the vacuum step of a blank, which is the same stack with a layer of HfO₂, less this stack's.", "check_against_measurements": "This method missed its check: for six elements, differences between mean shifts were 0.32 V off, where 0.25 was allowed and predicting no change gives 0.44. That supports a large change's direction, and not its size. The other quantities are unchecked. No measured shift was compared for Cs. No measured shift was compared for Nb.", "limits": "There is no silicon channel, gate metal or fixed charge, and the layer was put at the interface by hand. The potentials have no explicit long-range electrostatics. PET-MAD's energies favour large dipoles more than r²SCAN's do, so it probably exaggerates differences between layers. The slab's free faces can set its gap. The melt's height is fixed by an assumed volume for each oxide, which the added thickness mostly repeats.", "note": "This is one small glass. Its step scatters from glass to glass by 0.6 to 1.2 V, depending on the layer, so only the mean of many is a prediction. A state's shares are as the DFT code divides it among the atoms, and another division would give other shares.", "zero_of_the_shifts": "The blank only adds HfO₂ to HfO₂, which should shift nothing, yet its vacuum step lies 0.26 ± 0.05 V from that of the stack with no layer, for an unknown cause. So the zero of these shifts is unsure by about that much, and those from the blank were mostly more negative than the measured ones.", "threshold_shift_of_all_cells_V": {"mean": -1.12, "standard_error": 0.103, "cells": 126, "mean_from_the_stack_with_no_layer": -0.86}, "r2SCAN": {"vacuum_step_hafnia_less_silica_eV": -0.089, "slab_gap_eV": 3.802, "highest_filled_state_shares": {"O": 0.95, "Si": 0.0, "Hf": 0.05, "Cs": 0.0, "Nb": 0.0}, "lowest_empty_state_shares": {"O": 0.33, "Si": 0.02, "Hf": 0.01, "Cs": 0.01, "Nb": 0.63}, "threshold_shift_V": -1.571, "largest_force_left_eV_per_angstrom": 0.925, "dopants": {"Cs": {"effective_coordination_number": 6.22, "oxygen_bond_angstrom": 3.123, "share_of_its_oxygens_on_Si": 0.4, "share_of_its_oxygens_on_Hf": 0.4}, "Nb": {"effective_coordination_number": 4.5, "oxygen_bond_angstrom": 1.921, "share_of_its_oxygens_on_Si": 0.07, "share_of_its_oxygens_on_Hf": 0.53}}, "Si_O_Si_bridges": 47, "oxygens_on_one_Si": 2, "O_O_bonds": 0}, "structure_from_the_learned_potentials": {"cell_angstrom": [10.5, 10.5, 30.0], "elements": "O O O O O O Si O O O O Si O Si O O O O O O Si Si O O O Si O O Si Si O O Si O O O Si Si O O O Si O Si O Si O O O O O Si Si Si O O Si Si O Si O Si O Si O O O Si O O O Si O Hf Hf O O Hf O Hf Hf O O Hf O O Hf O O O O O Hf Hf Hf O O O O O O Hf O Hf O O O Hf O Hf O Hf Hf Hf O O Hf O O O O O O Hf O O O O O O O O Hf O O O Hf Hf O O Hf Hf O O Cs O O O Cs O Cs O Cs Nb O O O O O O O Nb Nb Nb", "tags": "01110010100100101010101110010100001011001011010001100111001001001101110112221122112222222111111122212222122211122111112121111222112112212122211111111111111111111111", "positions_angstrom": [[5.513, 0.102, 5.473], [9.434, 0.682, 9.651], [0.287, 6.735, 11.906], [6.53, 6.761, 10.02], [1.048, 9.253, 6.237], [4.401, 6.578, 8.361], [4.328, 3.469, 9.569], [0.268, 1.223, 5.432], [4.999, 0.059, 12.157], [9.171, 1.807, 7.418], [7.974, 6.078, 5.304], [3.855, 0.932, 11.384], [6.774, 4.021, 6.282], [9.333, 6.546, 8.046], [9.142, 8.677, 10.816], [2.059, 8.61, 8.55], [0.828, 9.927, 10.69], [5.366, 3.629, 8.364], [9.442, 6.419, 9.633], [2.837, 3.448, 8.924], [5.336, 7.556, 9.238], [8.251, 4.642, 6.082], [4.519, 4.785, 10.496], [8.239, 6.422, 11.958], [4.263, 3.77, 12.832], [6.03, 10.327, 8.487], [4.247, 4.987, 6.319], [6.416, 10.435, 10.061], [10.263, 1.562, 8.571], [2.106, 9.237, 10.05], [8.074, 7.434, 7.491], [4.642, 2.486, 6.065], [9.298, 1.867, 5.798], [9.106, 3.44, 5.36], [9.365, 0.396, 12.309], [2.879, 0.58, 5.972], [5.75, 9.481, 11.238], [1.76, 6.45, 11.264], [4.71, 0.629, 7.946], [7.489, 8.835, 5.377], [2.98, 1.462, 12.647], [4.408, 0.924, 6.356], [2.34, 7.884, 10.891], [2.759, 3.064, 12.875], [7.22, 0.104, 7.434], [4.347, 5.183, 12.056], [5.75, 8.758, 8.25], [9.016, 5.047, 7.472], [2.831, 7.26, 6.416], [1.854, 3.389, 11.527], [3.176, 10.452, 10.293], [1.318, 0.357, 6.352], [1.547, 7.996, 7.143], [1.578, 3.768, 9.943], [2.901, 5.891, 12.281], [1.496, 5.399, 10.03], [7.268, 7.373, 6.058], [4.265, 6.544, 6.739], [6.683, 8.494, 12.1], [5.257, 3.793, 6.751], [1.049, 0.831, 7.889], [6.736, 6.923, 11.644], [5.643, 7.14, 6.097], [7.098, 10.354, 5.822], [4.523, 2.16, 10.53], [4.745, 8.404, 10.507], [0.276, 7.023, 7.426], [9.754, 10.216, 10.966], [5.662, 6.033, 12.469], [0.304, 2.937, 9.356], [8.124, 0.929, 5.16], [9.438, 7.124, 11.084], [3.991, 2.236, 19.137], [0.387, 1.849, 24.409], [0.387, 7.104, 24.408], [5.64, 3.002, 24.831], [3.838, 7.498, 19.2], [5.594, 3.438, 19.664], [9.141, 8.254, 24.832], [9.138, 9.689, 23.304], [0.38, 0.904, 20.648], [9.151, 7.247, 20.996], [2.132, 8.252, 24.834], [7.387, 7.106, 24.412], [7.387, 0.6, 22.823], [3.886, 0.6, 22.821], [2.137, 4.438, 23.311], [5.638, 8.254, 24.84], [9.138, 5.812, 24.781], [2.083, 4.698, 21.11], [7.217, 2.227, 19.161], [5.653, 7.222, 20.867], [5.643, 8.614, 19.328], [2.16, 8.736, 19.462], [7.318, 0.799, 20.686], [7.239, 4.746, 19.248], [7.391, 3.326, 23.016], [3.887, 5.851, 22.826], [0.39, 5.843, 22.828], [8.985, 3.635, 17.429], [0.389, 3.317, 23.018], [3.887, 7.102, 24.412], [5.634, 0.562, 24.778], [2.136, 9.687, 23.302], [2.664, 5.932, 17.05], [0.387, 8.567, 23.009], [2.14, 5.81, 24.782], [5.639, 4.443, 23.306], [3.96, 4.733, 19.27], [3.888, 0.815, 20.672], [5.608, 1.978, 21.08], [5.637, 9.69, 23.308], [9.141, 4.44, 23.31], [7.391, 6.136, 20.697], [5.623, 9.929, 21.084], [9.108, 1.911, 20.826], [2.274, 3.464, 19.355], [5.342, 8.265, 17.243], [2.135, 2.999, 24.839], [3.433, 8.85, 15.206], [3.888, 3.325, 23.022], [9.205, 4.693, 21.043], [0.631, 5.068, 18.889], [3.862, 6.133, 20.713], [9.882, 7.393, 16.608], [9.136, 0.559, 24.776], [3.888, 8.574, 23.023], [0.387, 0.593, 22.824], [5.625, 4.72, 21.236], [0.332, 10.004, 19.224], [7.386, 5.852, 22.828], [2.112, 1.981, 20.777], [9.088, 8.728, 19.577], [9.138, 3.002, 24.836], [5.635, 5.812, 24.78], [7.403, 9.967, 19.151], [7.388, 1.856, 24.405], [0.397, 6.078, 20.712], [7.386, 8.574, 23.021], [2.136, 0.557, 24.774], [3.886, 1.852, 24.407], [8.886, 3.398, 19.404], [2.146, 9.988, 21.148], [1.99, 8.21, 17.391], [0.56, 9.858, 14.586], [0.041, 2.018, 15.63], [3.858, 9.988, 19.138], [0.334, 2.475, 18.95], [4.881, 0.753, 16.368], [0.49, 5.002, 16.107], [8.062, 2.792, 11.833], [2.291, 3.521, 14.335], [7.281, 5.848, 16.282], [3.754, 7.633, 16.428], [4.18, 6.111, 15.218], [9.083, 9.933, 21.183], [4.754, 3.683, 16.258], [2.082, 7.262, 20.928], [0.292, 7.504, 19.145], [2.243, 3.331, 17.259], [7.462, 7.491, 19.115], [3.256, 4.481, 15.832], [0.239, 3.254, 16.842], [0.736, 6.561, 17.379]]}, "structure_after_r2SCAN": {"cell_angstrom": [10.5, 10.5, 30.0], "elements": "O O O O O O Si O O O O Si O Si O O O O O O Si Si O O O Si O O Si Si O O Si O O O Si Si O O O Si O Si O Si O O O O O Si Si Si O O Si Si O Si O Si O Si O O O Si O O O Si O Hf Hf O O Hf O Hf Hf O O Hf O O Hf O O O O O Hf Hf Hf O O O O O O Hf O Hf O O O Hf O Hf O Hf Hf Hf O O Hf O O O O O O Hf O O O O O O O O Hf O O O Hf Hf O O Hf Hf O O Cs O O O Cs O Cs O Cs Nb O O O O O O O Nb Nb Nb", "tags": "01110010100100101010101110010100001011001011010001100111001001001101110112221122112222222111111122212222122211122111112121111222112112212122211111111111111111111111", "positions_angstrom": [[5.513, 0.102, 5.473], [9.431, 0.606, 9.557], [0.181, 6.697, 11.894], [6.436, 6.723, 10.069], [1.048, 9.253, 6.237], [4.401, 6.578, 8.361], [4.322, 3.438, 9.576], [0.268, 1.223, 5.432], [4.934, 0.018, 12.156], [9.171, 1.807, 7.418], [7.974, 6.078, 5.304], [3.82, 0.898, 11.349], [6.774, 4.021, 6.282], [9.333, 6.546, 8.046], [9.048, 8.694, 10.887], [2.059, 8.61, 8.55], [0.762, 9.89, 10.686], [5.366, 3.629, 8.364], [9.384, 6.458, 9.632], [2.837, 3.448, 8.924], [5.306, 7.568, 9.246], [8.251, 4.642, 6.082], [4.431, 4.701, 10.586], [8.141, 6.415, 11.976], [3.895, 3.777, 13.021], [6.03, 10.327, 8.487], [4.247, 4.987, 6.319], [6.397, 10.398, 10.07], [10.263, 1.562, 8.571], [2.05, 9.227, 10.053], [8.074, 7.434, 7.491], [4.642, 2.486, 6.065], [9.298, 1.867, 5.798], [9.106, 3.44, 5.36], [9.267, 0.504, 12.21], [2.879, 0.58, 5.972], [5.71, 9.457, 11.24], [1.661, 6.458, 11.262], [4.71, 0.629, 7.946], [7.489, 8.835, 5.377], [2.904, 1.392, 12.587], [4.408, 0.924, 6.356], [2.276, 7.868, 10.883], [2.486, 2.935, 12.846], [7.22, 0.104, 7.434], [4.167, 5.112, 12.12], [5.75, 8.758, 8.25], [9.016, 5.047, 7.472], [2.831, 7.26, 6.416], [1.726, 3.331, 11.456], [3.123, 10.442, 10.26], [1.318, 0.357, 6.352], [1.547, 7.996, 7.143], [1.543, 3.775, 9.888], [2.766, 5.89, 12.3], [1.452, 5.397, 10.017], [7.268, 7.373, 6.058], [4.265, 6.544, 6.739], [6.552, 8.43, 12.159], [5.257, 3.793, 6.751], [1.049, 0.831, 7.889], [6.613, 6.851, 11.697], [5.643, 7.14, 6.097], [7.098, 10.354, 5.822], [4.516, 2.13, 10.533], [4.688, 8.414, 10.489], [0.276, 7.023, 7.426], [9.694, 10.244, 10.933], [5.51, 5.962, 12.526], [0.291, 2.953, 9.281], [8.124, 0.929, 5.16], [9.332, 7.13, 11.098], [1.542, 1.541, 18.687], [-1.989, 1.148, 23.877], [-1.988, 6.403, 23.876], [3.264, 2.301, 24.299], [1.558, 6.792, 18.581], [3.236, 2.749, 18.954], [6.765, 7.553, 24.3], [6.762, 8.988, 22.772], [-1.972, 0.186, 20.154], [6.812, 6.546, 20.499], [-0.244, 7.551, 24.302], [5.011, 6.404, 23.88], [5.011, -0.101, 22.291], [1.51, -0.101, 22.289], [-0.239, 3.737, 22.779], [3.262, 7.552, 24.308], [6.762, 5.11, 24.249], [-0.286, 4.004, 20.594], [4.893, 1.513, 18.59], [3.294, 6.527, 20.381], [3.34, 7.966, 18.896], [-0.19, 8.065, 18.943], [4.959, 0.146, 20.167], [4.965, 4.049, 18.71], [5.015, 2.625, 22.484], [1.511, 5.15, 22.294], [-1.986, 5.142, 22.296], [6.696, 2.735, 16.87], [-1.987, 2.616, 22.486], [1.511, 6.401, 23.88], [3.258, -0.139, 24.246], [-0.24, 8.986, 22.77], [0.347, 5.303, 16.466], [-1.989, 7.866, 22.477], [-0.236, 5.109, 24.25], [3.263, 3.742, 22.774], [1.536, 4.082, 18.678], [1.533, 0.138, 20.18], [3.263, 1.296, 20.458], [3.261, 8.989, 22.776], [6.765, 3.739, 22.778], [5.033, 5.411, 20.18], [3.278, 9.259, 20.593], [6.765, 1.226, 20.287], [-0.1, 2.736, 18.951], [3.193, 7.812, 16.859], [-0.241, 2.298, 24.307], [1.365, 7.974, 14.771], [1.512, 2.624, 22.49], [6.864, 3.992, 20.512], [-1.753, 4.341, 18.318], [1.538, 5.433, 20.169], [7.764, 6.826, 15.917], [6.76, -0.142, 24.244], [1.512, 7.872, 22.491], [-1.989, -0.108, 22.292], [3.24, 4.011, 20.627], [-2.012, 9.288, 18.705], [5.01, 5.151, 22.296], [-0.266, 1.279, 20.386], [6.742, 8.024, 19.094], [6.762, 2.3, 24.304], [3.26, 5.11, 24.248], [5.073, 9.285, 18.657], [5.012, 1.155, 23.873], [-1.979, 5.365, 20.167], [5.01, 7.873, 22.489], [-0.24, -0.144, 24.242], [1.51, 1.151, 23.875], [6.535, 2.682, 18.861], [-0.247, 9.283, 20.636], [-0.279, 7.567, 16.912], [-1.45, 9.187, 14.407], [-1.989, 1.424, 15.131], [1.497, 9.278, 18.68], [-1.923, 1.749, 18.45], [3.634, -0.082, 15.702], [-1.918, 4.309, 15.616], [9.009, 3.113, 12.652], [1.55, 3.026, 14.15], [5.336, 5.181, 15.856], [1.604, 6.993, 16.215], [2.538, 5.31, 15.481], [6.744, 9.252, 20.667], [3.006, 2.896, 16.721], [-0.256, 6.542, 20.324], [-2.102, 6.777, 18.575], [0.083, 2.742, 16.799], [5.125, 6.789, 18.641], [1.592, 3.727, 15.979], [-1.982, 2.595, 16.419], [-1.535, 5.899, 16.825]]}, "run_times": ["melt and quench of 2 cells with the learned potential PET-MAD, 64 runs (164 atoms): 2,175 to 7,073 s each on 4 vCPUs (AMD EPYC, Intel Xeon).", "r²SCAN relaxation, 127 runs (164 atoms): 113 to 1,420 s each on 16 vCPUs (AMD EPYC, Intel Xeon).", "HSE06 single point, 4 runs (164 atoms): 481 to 994 s each on 16 vCPUs (AMD EPYC, Intel Xeon)."]}